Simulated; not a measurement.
{"formula": "Eu3In2P4", "space_group": "Pnnm", "property": "formation and cohesive energy", "units": {"formation energy": "eV per atom", "cohesive energy": "eV per atom"}, "notes": ["The measured volume is a single paper's, mostly at room temperature, and other papers' can differ from it by 1 or 2%.", "These energies are for 0 K, without zero-point motion, and without spin–orbit coupling unless their method names it.", "The starting structure is a measured one from the Crystallography Open Database, with 18 atoms in the primitive cell.", "Each ground state has the lowest of a few collinear magnetic orders, which needn't be the real crystal's.", "A method without structure_from relaxed the crystal itself. Its time sums all of its runs on this crystal, with any search of magnetic orders. A method with structure_from starts from that ground state, whose runs its time leaves out, and so does one with relaxed_again_from, which then relaxes the crystal by its own method. Runs on elements and free atoms, which many crystals share, are mostly left out too. Machines differ, so like runs' times can differ severalfold. K-points are counted before symmetry."], "calculated": {"the local density approximation": [{"method": "LDA", "program": "our DFT code", "notes": ["Its PAW files were made for PBE, and in tests two programs' LDA formation energies typically differed by 0.01 eV per atom, and by 0.02 in oxides."], "values": {"formation energy": -0.937}, "volume_above_measured_percent": -10.6, "magnetic_order": "ferromagnetic", "vCPU_hours": 2.4, "longest_run": "Our DFT code, LDA single point (72 atoms, 54 k-points, spin-polarised, light settings): 72 s on 16 vCPUs (Intel Xeon)", "notes_on_the_results": {"notes": ["Its formation energy is from bcc Eu (space group Im-3m, antiferromagnetic in LDA), tetragonal In (space group I4/mmm) and black P (space group Cmce; measured enthalpies usually start from red P or else from white P, which lies higher)."]}}], "GGAs": [{"method": "AM05", "program": "VASP 6.6.1", "values": {"formation energy": -0.883}, "volume_above_measured_percent": -7.2, "magnetic_order": "ferromagnetic", "notes_on_the_results": {"notes": ["Its formation energy is from hcp Eu (space group P6_3/mmc, ferromagnetic in AM05; AM05 puts this form 16 meV per atom lower than bcc Eu), tetragonal In (space group I4/mmm) and black P (space group Cmce; measured enthalpies usually start from red P or else from white P, which lies higher)."]}}, {"method": "BLYP", "program": "our DFT code", "values": {"formation energy": -0.9}, "volume_above_measured_percent": 7.1, "magnetic_order": "ferromagnetic, undecided", "vCPU_hours": 4.2, "longest_run": "Our DFT code, BLYP single point (18 atoms, 216 k-points, spin-polarised): 3.0 min on 16 vCPUs (Intel Xeon)", "notes_on_the_results": {"notes": ["Its formation energy is from bcc Eu (space group Im-3m, antiferromagnetic in BLYP), tetragonal In (space group I4/mmm) and black P (space group Cmce; measured enthalpies usually start from red P or else from white P, which lies higher)."]}}, {"method": "PBE", "program": "VASP 6.6.1", "values": {"formation energy": -0.885}, "volume_above_measured_percent": -1.9, "magnetic_order": "ferromagnetic", "notes_on_the_results": {"notes": ["Its formation energy is from bcc Eu (space group Im-3m, antiferromagnetic in PBE), tetragonal In (space group I4/mmm) and black P (space group Cmce; measured enthalpies usually start from red P or else from white P, which lies higher)."]}}, {"method": "PBE", "program": "our DFT code", "values": {"formation energy": -0.885}, "volume_above_measured_percent": -1.5, "magnetic_order": "ferromagnetic", "vCPU_hours": 2.7, "longest_run": "Our DFT code, PBE single point (36 atoms, 96 k-points, spin-polarised): 3.4 min on 16 vCPUs (Intel Xeon)", "notes_on_the_results": {"notes": ["Its formation energy is from bcc Eu (space group Im-3m, antiferromagnetic in PBE), tetragonal In (space group I4/mmm) and black P (space group Cmce; measured enthalpies usually start from red P or else from white P, which lies higher)."]}}, {"method": "PBEsol", "program": "our DFT code", "values": {"formation energy": -0.913}, "volume_above_measured_percent": -7.4, "magnetic_order": "ferromagnetic", "vCPU_hours": 2.9, "longest_run": "Our DFT code, PBEsol single point with band energies (18 atoms, 216 k-points, bands at 126 k-points, spin-polarised): 80 s on 16 vCPUs (Intel Xeon)", "notes_on_the_results": {"notes": ["Its formation energy is from bcc Eu (space group Im-3m, antiferromagnetic in PBEsol), tetragonal In (space group I4/mmm) and black P (space group Cmce; measured enthalpies usually start from red P or else from white P, which lies higher)."]}}, {"method": "PBEsol", "program": "VASP 6.6.1", "values": {"formation energy": -0.91}, "volume_above_measured_percent": -7.9, "magnetic_order": "ferromagnetic", "notes_on_the_results": {"notes": ["Its formation energy is from hcp Eu (space group P6_3/mmc, ferromagnetic in PBEsol; PBEsol puts this form 12 meV per atom lower than bcc Eu), tetragonal In (space group I4/mmm) and black P (space group Cmce; measured enthalpies usually start from red P or else from white P, which lies higher)."]}}, {"method": "revPBE", "program": "our DFT code", "values": {"formation energy": -0.856}, "volume_above_measured_percent": 1.9, "magnetic_order": "ferromagnetic", "vCPU_hours": 2.7, "longest_run": "Our DFT code, revPBE single point (18 atoms, 192 k-points, spin-polarised): 88 s on 16 vCPUs (Intel Xeon)", "notes_on_the_results": {"notes": ["Its formation energy is from bcc Eu (space group Im-3m, antiferromagnetic in revPBE), tetragonal In (space group I4/mmm) and black P (space group Cmce; measured enthalpies usually start from red P or else from white P, which lies higher)."]}}, {"method": "RPBE", "program": "our DFT code", "values": {"formation energy": -0.846}, "volume_above_measured_percent": 3.3, "magnetic_order": "ferromagnetic", "vCPU_hours": 2.9, "longest_run": "Our DFT code, RPBE single point (72 atoms, 32 k-points, spin-polarised, light settings): 84 s on 16 vCPUs (AMD EPYC)", "notes_on_the_results": {"notes": ["Its formation energy is from hcp Eu (space group P6_3/mmc, ferromagnetic in RPBE; RPBE puts this form 24 meV per atom lower than bcc Eu), tetragonal In (space group I4/mmm) and black P (space group Cmce; measured enthalpies usually start from red P or else from white P, which lies higher)."]}}], "GGAs with dispersion forces": [{"method": "BEEF-vdW", "program": "VASP 6.6.1", "values": {"formation energy": -0.862}, "volume_above_measured_percent": 2.0, "magnetic_order": "ferromagnetic, undecided", "notes_on_the_results": {"notes": ["Its formation energy is from distorted bcc Eu (space group Cmme, antiferromagnetic in BEEF-vdW), tetragonal In (space group I4/mmm) and black P (space group Cmce; measured enthalpies usually start from red P or else from white P, which lies higher)."]}}, {"method": "optB86b-vdW", "program": "VASP 6.6.1", "values": {"formation energy": -0.924}, "volume_above_measured_percent": -4.7, "magnetic_order": "ferromagnetic", "notes_on_the_results": {"notes": ["Its formation energy is from bcc Eu (space group Im-3m, antiferromagnetic in optB86b-vdW), tetragonal In (space group I4/mmm) and black P (space group Cmce; measured enthalpies usually start from red P or else from white P, which lies higher)."]}}, {"method": "optB88-vdW", "program": "VASP 6.6.1", "values": {"formation energy": -0.938}, "volume_above_measured_percent": -2.3, "magnetic_order": "ferromagnetic", "notes_on_the_results": {"notes": ["Its formation energy is from bcc Eu (space group Im-3m, antiferromagnetic in optB88-vdW), tetragonal In (space group I4/mmm) and black P (space group Cmce; measured enthalpies usually start from red P or else from white P, which lies higher)."]}}, {"method": "PBE+D3", "program": "our DFT code", "values": {"formation energy": -0.916}, "volume_above_measured_percent": -6.5, "magnetic_order": "ferromagnetic", "vCPU_hours": 2.9, "longest_run": "Our DFT code, PBE+D3 single point with band energies (18 atoms, 192 k-points, bands at 126 k-points, spin-polarised): 2.5 min on 16 vCPUs (Intel Xeon)", "notes_on_the_results": {"notes": ["Its formation energy is from bcc Eu (space group Im-3m, antiferromagnetic in PBE+D3), fcc In (space group Fm-3m, not its usual form) and black P (space group Cmce; measured enthalpies usually start from red P or else from white P, which lies higher)."]}}, {"method": "rev-vdW-DF2", "program": "VASP 6.6.1", "values": {"formation energy": -0.913}, "volume_above_measured_percent": -4.3, "magnetic_order": "ferromagnetic", "notes_on_the_results": {"notes": ["Its formation energy is from bcc Eu (space group Im-3m, antiferromagnetic in rev-vdW-DF2), tetragonal In (space group I4/mmm) and black P (space group Cmce; measured enthalpies usually start from red P or else from white P, which lies higher)."]}}, {"method": "revPBE+D3", "program": "our DFT code", "values": {"formation energy": -0.899}, "volume_above_measured_percent": -7.9, "magnetic_order": "ferromagnetic", "vCPU_hours": 2.6, "longest_run": "Our DFT code, revPBE+D3 single point (72 atoms, 54 k-points, spin-polarised, light settings): 67 s on 16 vCPUs (Intel Xeon)", "notes_on_the_results": {"notes": ["Its formation energy is from bcc Eu (space group Im-3m, antiferromagnetic in revPBE+D3), fcc In (space group Fm-3m, not its usual form) and black P (space group Cmce; measured enthalpies usually start from red P or else from white P, which lies higher)."]}}, {"method": "rVV10", "program": "VASP 6.6.1", "values": {"formation energy": -0.881}, "volume_above_measured_percent": -1.0, "magnetic_order": "ferromagnetic", "notes_on_the_results": {"notes": ["Its formation energy is from bcc Eu (space group Im-3m, antiferromagnetic in rVV10), fcc In (space group Fm-3m, not its usual form) and black P (space group Cmce; measured enthalpies usually start from red P or else from white P, which lies higher)."]}}, {"method": "vdW-DF-cx", "program": "VASP 6.6.1", "values": {"formation energy": -0.923}, "volume_above_measured_percent": -6.5, "magnetic_order": "ferromagnetic", "notes_on_the_results": {"notes": ["Its formation energy is from bcc Eu (space group Im-3m, antiferromagnetic in vdW-DF-cx), tetragonal In (space group I4/mmm) and black P (space group Cmce; measured enthalpies usually start from red P or else from white P, which lies higher)."]}}, {"method": "vdW-DF2", "program": "VASP 6.6.1", "values": {"formation energy": -0.88}, "volume_above_measured_percent": 8.7, "magnetic_order": "ferromagnetic, undecided", "notes_on_the_results": {"notes": ["Its formation energy is from bcc Eu (space group Im-3m, antiferromagnetic in vdW-DF2), tetragonal In (space group I4/mmm) and black P (space group Cmce; measured enthalpies usually start from red P or else from white P, which lies higher)."]}}, {"method": "vdW-DF3-opt2", "program": "VASP 6.6.1", "values": {"formation energy": -0.914}, "volume_above_measured_percent": -4.9, "magnetic_order": "ferromagnetic", "notes_on_the_results": {"notes": ["Its formation energy is from bcc Eu (space group Im-3m, antiferromagnetic in vdW-DF3-opt2), tetragonal In (space group I4/mmm) and black P (space group Cmce; measured enthalpies usually start from red P or else from white P, which lies higher)."]}}], "meta-GGAs": [{"method": "LAK", "program": "VASP 6.6.1", "values": {"formation energy": -0.987}, "volume_above_measured_percent": 3.4, "magnetic_order": "ferromagnetic, undecided", "notes_on_the_results": {"notes": ["Its formation energy is from hcp Eu (space group P6_3/mmc, ferromagnetic in LAK; LAK puts this form 55 meV per atom lower than bcc Eu), tetragonal In (space group I4/mmm) and black P (space group Cmce; measured enthalpies usually start from red P or else from white P, which lies higher)."]}}, {"method": "r²SCAN", "program": "our DFT code", "values": {"formation energy": -1.046, "cohesive energy": 3.81}, "volume_above_measured_percent": -1.2, "magnetic_order": "ferromagnetic", "vCPU_hours": 3.1, "longest_run": "Our DFT code, r²SCAN single point with band energies (18 atoms, 192 k-points, bands at 126 k-points, spin-polarised): 2.0 min on 16 vCPUs (Intel Xeon)", "notes_on_the_results": {"notes": ["Its formation energy is from distorted bcc Eu (space group Cmme, antiferromagnetic in r²SCAN), tetragonal In (space group I4/mmm) and black P (space group Cmce; measured enthalpies usually start from red P or else from white P, which lies higher)."]}}, {"method": "r²SCAN", "program": "VASP 6.6.1", "values": {"formation energy": -1.046, "cohesive energy": 3.84}, "volume_above_measured_percent": -1.7, "magnetic_order": "ferromagnetic", "notes_on_the_results": {"notes": ["Its formation energy is from distorted bcc Eu (space group Cmme, antiferromagnetic in r²SCAN), tetragonal In (space group I4/mmm) and black P (space group Cmce; measured enthalpies usually start from red P or else from white P, which lies higher)."]}}, {"method": "r²SCAN+D3", "program": "our DFT code", "values": {"formation energy": -1.064}, "volume_above_measured_percent": -3.4, "magnetic_order": "ferromagnetic", "vCPU_hours": 2.9, "longest_run": "Our DFT code, r²SCAN+D3 single point (72 atoms, 32 k-points, spin-polarised, light settings): 97 s on 16 vCPUs (Intel Xeon)", "notes_on_the_results": {"notes": ["Its formation energy is from distorted bcc Eu (space group Cmme, antiferromagnetic in r²SCAN+D3), fcc In (space group Fm-3m, not its usual form) and black P (space group Cmce; measured enthalpies usually start from red P or else from white P, which lies higher)."]}}, {"method": "r²SCAN+D4", "program": "our DFT code", "values": {"formation energy": -1.052}, "volume_above_measured_percent": -2.6, "magnetic_order": "ferromagnetic", "vCPU_hours": 3.2, "longest_run": "Our DFT code, r²SCAN+D4 single point with band energies (18 atoms, 192 k-points, bands at 126 k-points, spin-polarised): 1.8 min on 16 vCPUs (Intel Xeon)", "notes_on_the_results": {"notes": ["Its formation energy is from distorted bcc Eu (space group Cmme, antiferromagnetic in r²SCAN+D4), fcc In (space group Fm-3m, not its usual form) and black P (space group Cmce; measured enthalpies usually start from red P or else from white P, which lies higher)."]}}, {"method": "r²SCAN+rVV10", "program": "our DFT code", "values": {"formation energy": -1.057, "cohesive energy": 4.02}, "volume_above_measured_percent": -3.2, "magnetic_order": "ferromagnetic", "vCPU_hours": 3.1, "longest_run": "Our DFT code, r²SCAN+rVV10 single point (72 atoms, 32 k-points, spin-polarised, light settings): 1.7 min on 16 vCPUs (AMD EPYC)", "notes_on_the_results": {"notes": ["Its formation energy is from distorted bcc Eu (space group Cmme, antiferromagnetic in r²SCAN+rVV10), fcc In (space group Fm-3m) and black P (space group Cmce; measured enthalpies usually start from red P or else from white P, which lies higher)."]}}], "hybrid functionals": [{"method": "B3LYP", "program": "our DFT code", "values": {"formation energy": -1.003}, "volume_above_measured_percent": 7.8, "magnetic_order": "ferromagnetic", "vCPU_hours": 48, "longest_run": "Our DFT code, B3LYP single point (18 atoms, 24 k-points, spin-polarised): 15 min on 16 vCPUs (Intel Xeon)", "notes_on_the_results": {"notes": ["Its formation energy is from distorted bcc Eu (space group Cmme, antiferromagnetic in the lowest state that our search found in B3LYP), tetragonal In (space group I4/mmm) and black P (space group Cmce; measured enthalpies usually start from red P or else from white P, which lies higher)."]}}, {"method": "HSE06", "program": "our DFT code", "values": {"formation energy": -0.956}, "volume_above_measured_percent": 2.1, "magnetic_order": "ferromagnetic", "vCPU_hours": 32, "longest_run": "Our DFT code, HSE06 single point with band energies (18 atoms, 30 k-points, bands at 9 k-points, spin-polarised): 11 min on 32 vCPUs (Intel Xeon)", "notes_on_the_results": {"notes": ["Its formation energy is from distorted bcc Eu (space group Cmme, antiferromagnetic in the lowest state that our search found in HSE06), tetragonal In (space group I4/mmm) and black P (space group Cmce; measured enthalpies usually start from red P or else from white P, which lies higher)."]}}, {"method": "HSE06+D3", "program": "our DFT code", "values": {"formation energy": -1.022}, "volume_above_measured_percent": -4.7, "magnetic_order": "ferromagnetic", "vCPU_hours": 35, "longest_run": "Our DFT code, HSE06+D3 single point (18 atoms, 24 k-points, spin-polarised): 14 min on 16 vCPUs (Intel Xeon)", "notes_on_the_results": {"notes": ["Its formation energy is from distorted bcc Eu (space group Cmme, antiferromagnetic in the lowest state that our search found in HSE06+D3), fcc In (space group Fm-3m, not its usual form) and black P (space group Cmce; measured enthalpies usually start from red P or else from white P, which lies higher)."]}}, {"method": "HSEsol", "program": "our DFT code", "values": {"formation energy": -0.976}, "volume_above_measured_percent": -2.0, "magnetic_order": "ferromagnetic", "vCPU_hours": 127, "longest_run": "Our DFT code, HSEsol relaxation (18 atoms, 24 k-points, spin-polarised, 7 steps): 1.7 h on 16 vCPUs (AMD EPYC)", "notes_on_the_results": {"notes": ["Its formation energy is from distorted bcc Eu (space group Cmme, antiferromagnetic in the lowest state that our search found in HSEsol), tetragonal In (space group I4/mmm) and black P (space group Cmce; measured enthalpies usually start from red P or else from white P, which lies higher)."]}}, {"method": "PBE0", "program": "our DFT code", "values": {"formation energy": -0.974}, "volume_above_measured_percent": 2.0, "magnetic_order": "ferromagnetic", "vCPU_hours": 39, "longest_run": "Our DFT code, PBE0 single point (18 atoms, 24 k-points, spin-polarised): 26 min on 16 vCPUs (Intel Xeon)", "notes_on_the_results": {"notes": ["Its formation energy is from distorted bcc Eu (space group Cmme, antiferromagnetic in the lowest state that our search found in PBE0), tetragonal In (space group I4/mmm) and black P (space group Cmce; measured enthalpies usually start from red P or else from white P, which lies higher)."]}}, {"method": "r²SCAN0", "program": "our DFT code", "values": {"formation energy": -1.071}, "volume_above_measured_percent": 2.1, "magnetic_order": "ferromagnetic, undecided", "vCPU_hours": 41, "longest_run": "Our DFT code, r²SCAN0 single point (18 atoms, 24 k-points, spin-polarised): 16 min on 16 vCPUs (AMD EPYC)", "notes_on_the_results": {"notes": ["Its formation energy is from distorted bcc Eu (space group Cmme, antiferromagnetic in the lowest state that our search found in r²SCAN0), tetragonal In (space group I4/mmm) and black P (space group Cmce; measured enthalpies usually start from red P or else from white P, which lies higher)."]}}, {"method": "r²SCANh", "program": "our DFT code", "values": {"formation energy": -1.054}, "volume_above_measured_percent": 0.5, "magnetic_order": "ferromagnetic, undecided", "vCPU_hours": 26, "longest_run": "Our DFT code, r²SCANh relaxation (18 atoms, 24 k-points, spin-polarised, 6 steps): 53 min on 16 vCPUs (Intel Xeon)", "notes_on_the_results": {"notes": ["Its formation energy is from distorted bcc Eu (space group Cmme, antiferromagnetic in the lowest state that our search found in r²SCANh), tetragonal In (space group I4/mmm) and black P (space group Cmce; measured enthalpies usually start from red P or else from white P, which lies higher)."]}}]}, "without_a_value": [{"methods": ["SCAN in VASP"], "why": "Our set-up doesn't run it."}, {"methods": ["r²SCAN in ABINIT"], "why": "It gave no result. It was stopped before it finished."}, {"methods": ["revTPSS in VASP"], "why": "Our set-up doesn't run it."}, {"methods": ["MS2 in VASP"], "why": "Our set-up doesn't run it."}, {"methods": ["r²SCAN-L in VASP"], "why": "Our set-up doesn't run it."}, {"methods": ["OFR2 in VASP"], "why": "Our set-up doesn't run it."}]}